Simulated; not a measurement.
{"material": "amorphous Sr₀.₇Y₀.₃O₁.₁₅ on GaN", "family": "amorphous insulators on GaN and silicon carbide", "design": {"channel": "GaN", "host": "Sr", "guest": "Y", "share": 0.3, "nitrogen": 0}, "what": "one periodic stack of partly crystallised Sr₀.₇Y₀.₃O₁.₁₅ and GaN(0001), with two interfaces", "formula": "Ga120Sr33Y14H18N120O63", "method": "Quenched from the melt with the learned potential PET-MAD, and partly relaxed in r²SCAN with the channel's inner planes held. The barriers use this stack's line-up, HSE06 edges for the channel, and dielectric-dependent PBE0 edges for the vibrating glass. The channel is two mirrored halves, whose backs are capped with hydrogen and face each other across a gap.", "check_against_measurements": {"summary": "Barriers for holes were compared with 18 photoemission values from three groups, mostly of simple oxides on GaN. A change of insulator within one group's values was 0.63 eV off, against 1.03 eV for predicting no change, but among the metal oxides alone it was hardly better than predicting no change. Barriers for electrons failed the same check (1.6 eV off, no better than no change), and oxynitrides, the interface's own dipole and the other properties are unchecked.", "properties": {"barrier for holes": {"bar": "missed, with an error in a change of 0.63 eV, where 0.5 was allowed and predicting no change gives 1.03", "least_change_taken_as_resolved": "0.65 eV"}}, "failed": {"barrier for electrons": "an error in a change of 1.63 eV, against a bar of 0.50 and 1.60 for predicting no change"}}, "known_limit": "Against 12 measured cases on GaN and SiC, ten of this method's conduction edges were within about 0.8 eV, as often high as low. MgO's was about 3 eV too low, and that of an oxide of Al and Ti 1.5 eV too high. So a change in the barrier for electrons between insulators was no better than predicting none.", "caveats": ["By our own rule, a cell is partly crystallised if its cations' strongest Bragg peak is over half a perfect crystal's. Glassy ones have 0.15 to 0.4 of it, and some lie between.", "The hybrid's gaps of these glasses can miss those of real films by about 2 eV either way. Silica's is 9.9 eV against a measured 8.9 (Afanas'ev and Stesmans, 2000), and MgO's barriers on GaN are 2.3 eV for holes and 0.1 for electrons, against a measured 1.2 and 2.8 (Supardan and colleagues, 2019)."], "quench_ps": 13.8, "partly_crystallised": true, "strongest_bragg_peak_of_the_cations": 0.775, "barriers_ev": {"electrons": 1.104, "holes": 0.412}, "r2scan_gap_at_one_k_point_ev": 1.653, "largest_force_left_ev_angstrom": 0.057, "structure_from_learned_potential": {"lattice_angstrom": [[9.567, 5.524, 0.0], [-9.567, 5.524, 0.0], [0.0, 0.0, 49.343]], "sites_fractional": [["Ga", 0.0052, 0.5182, 0.5704], ["Ga", 0.1792, 0.84, 0.5707], ["Ga", 0.004, 0.99, 0.5713], ["Ga", 0.165, 0.3348, 0.559], ["Ga", 0.3328, 0.6621, 0.5694], ["Ga", 0.3404, 0.1792, 0.5692], ["Ga", 0.5035, 0.5046, 0.5691], ["Ga", 0.6714, 0.8496, 0.5703], ["Ga", 0.502, 0.0018, 0.5604], ["Ga", 0.6759, 0.3302, 0.5703], ["Ga", 0.8232, 0.6621, 0.5694], ["Ga", 0.854, 0.1768, 0.5713], ["N", 0.1737, 0.6735, 0.5558], ["N", 0.3379, 0.0106, 0.555], ["N", 0.1653, 0.1647, 0.556], ["N", 0.3354, 0.5002, 0.5539], ["N", 0.4975, 0.8315, 0.5554], ["N", 0.5115, 0.3388, 0.5563], ["N", 0.6645, 0.6777, 0.5558], ["N", 0.8459, 0.0071, 0.557], ["N", 0.6779, 0.1645, 0.5561], ["N", 0.8332, 0.4999, 0.5559], ["N", 0.0033, 0.8261, 0.5568], ["N", 0.0033, 0.348, 0.5547], ["Ga", 0.1671, 0.6673, 0.5165], ["Ga", 0.3312, 0.0005, 0.5152], ["Ga", 0.1658, 0.1632, 0.5154], ["Ga", 0.3361, 0.5024, 0.5147], ["Ga", 0.5, 0.8306, 0.5153], ["Ga", 0.5022, 0.3345, 0.5167], ["Ga", 0.6668, 0.6684, 0.5165], ["Ga", 0.8354, 0.0009, 0.517], ["Ga", 0.6705, 0.1691, 0.5156], ["Ga", 0.8335, 0.5004, 0.5165], ["Ga", 0.0001, 0.8316, 0.517], ["Ga", 0.9975, 0.3354, 0.5151], ["N", 0.0, 0.5, 0.503], ["N", 0.1667, 0.8333, 0.503], ["N", 0.0, 0.0, 0.503], ["N", 0.1667, 0.3333, 0.503], ["N", 0.3333, 0.6667, 0.503], ["N", 0.3333, 0.1667, 0.503], ["N", 0.5, 0.5, 0.503], ["N", 0.6667, 0.8333, 0.503], ["N", 0.5, 0.0, 0.503], ["N", 0.6667, 0.3333, 0.503], ["N", 0.8333, 0.6667, 0.503], ["N", 0.8333, 0.1667, 0.503], ["Ga", 0.0, 0.5, 0.4634], ["Ga", 0.1667, 0.8333, 0.4634], ["Ga", 0.0, 0.0, 0.4634], ["Ga", 0.1667, 0.3333, 0.4634], ["Ga", 0.3333, 0.6667, 0.4634], ["Ga", 0.3333, 0.1667, 0.4634], ["Ga", 0.5, 0.5, 0.4634], ["Ga", 0.6667, 0.8333, 0.4634], ["Ga", 0.5, 0.0, 0.4634], ["Ga", 0.6667, 0.3333, 0.4634], ["Ga", 0.8333, 0.6667, 0.4634], ["Ga", 0.8333, 0.1667, 0.4634], ["N", 0.1667, 0.6667, 0.4504], ["N", 0.3333, 1.0, 0.4504], ["N", 0.1667, 0.1667, 0.4504], ["N", 0.3333, 0.5, 0.4504], ["N", 0.5, 0.8333, 0.4504], ["N", 0.5, 0.3333, 0.4504], ["N", 0.6667, 0.6667, 0.4504], ["N", 0.8333, 1.0, 0.4504], ["N", 0.6667, 0.1667, 0.4504], ["N", 0.8333, 0.5, 0.4504], ["N", 0.0, 0.8333, 0.4504], ["N", 1.0, 0.3333, 0.4504], ["Ga", 0.1667, 0.6667, 0.4107], ["Ga", 0.3333, 1.0, 0.4107], ["Ga", 0.1667, 0.1667, 0.4107], ["Ga", 0.3333, 0.5, 0.4107], ["Ga", 0.5, 0.8333, 0.4107], ["Ga", 0.5, 0.3333, 0.4107], ["Ga", 0.6667, 0.6667, 0.4107], ["Ga", 0.8333, 1.0, 0.4107], ["Ga", 0.6667, 0.1667, 0.4107], ["Ga", 0.8333, 0.5, 0.4107], ["Ga", 0.0, 0.8333, 0.4107], ["Ga", 1.0, 0.3333, 0.4107], ["N", 0.0, 0.5, 0.3977], ["N", 0.1667, 0.8333, 0.3977], ["N", 0.0, 0.0, 0.3977], ["N", 0.1667, 0.3333, 0.3977], ["N", 0.3333, 0.6667, 0.3977], ["N", 0.3333, 0.1667, 0.3977], ["N", 0.5, 0.5, 0.3977], ["N", 0.6667, 0.8333, 0.3977], ["N", 0.5, 0.0, 0.3977], ["N", 0.6667, 0.3333, 0.3977], ["N", 0.8333, 0.6667, 0.3977], ["N", 0.8333, 0.1667, 0.3977], ["Ga", 0.0, 0.5, 0.3581], ["Ga", 0.1667, 0.8333, 0.3581], ["Ga", 0.0, 0.0, 0.3581], ["Ga", 0.1667, 0.3333, 0.3581], ["Ga", 0.3333, 0.6667, 0.3581], ["Ga", 0.3333, 0.1667, 0.3581], ["Ga", 0.5, 0.5, 0.3581], ["Ga", 0.6667, 0.8333, 0.3581], ["Ga", 0.5, 0.0, 0.3581], ["Ga", 0.6667, 0.3333, 0.3581], ["Ga", 0.8333, 0.6667, 0.3581], ["Ga", 0.8333, 0.1667, 0.3581], ["N", 0.1667, 0.6667, 0.3451], ["N", 0.3333, 1.0, 0.3451], ["N", 0.1667, 0.1667, 0.3451], ["N", 0.3333, 0.5, 0.3451], ["N", 0.5, 0.8333, 0.3451], ["N", 0.5, 0.3333, 0.3451], ["N", 0.6667, 0.6667, 0.3451], ["N", 0.8333, 1.0, 0.3451], ["N", 0.6667, 0.1667, 0.3451], ["N", 0.8333, 0.5, 0.3451], ["N", 0.0, 0.8333, 0.3451], ["N", 1.0, 0.3333, 0.3451], ["H", 0.3333, 1.0, 0.3244], ["H", 0.1667, 0.1667, 0.3244], ["H", 0.3333, 0.5, 0.3244], ["H", 0.5, 0.8333, 0.3244], ["H", 0.6667, 0.6667, 0.3244], ["H", 0.6667, 0.1667, 0.3244], ["H", 0.8333, 0.5, 0.3244], ["H", 0.0, 0.8333, 0.3244], ["H", 1.0, 0.3333, 0.3244], ["Ga", 0.0028, 0.5008, 0.9982], ["Ga", 0.1591, 0.8286, 0.9973], ["Ga", 0.995, 0.9998, 0.0069], ["Ga", 0.1659, 0.3328, 0.0099], ["Ga", 0.3279, 0.6668, 0.9987], ["Ga", 0.341, 0.1617, 0.9972], ["Ga", 0.4894, 0.4936, 0.999], ["Ga", 0.6666, 0.8293, 0.9974], ["Ga", 0.508, 0.996, 0.9967], ["Ga", 0.6648, 0.3385, 0.9979], ["Ga", 0.83, 0.6627, 0.0081], ["Ga", 0.8338, 0.171, 0.9964], ["N", 0.1627, 0.6668, 0.013], ["N", 0.3324, 0.9915, 0.011], ["N", 0.1689, 0.1636, 0.0121], ["N", 0.3303, 0.5021, 0.0146], ["N", 0.5009, 0.8268, 0.0123], ["N", 0.497, 0.3319, 0.0129], ["N", 0.6603, 0.6598, 0.0131], ["N", 0.829, 0.0018, 0.0123], ["N", 0.6687, 0.1716, 0.0113], ["N", 0.8365, 0.4989, 0.0134], ["N", 0.9964, 0.8343, 0.0143], ["N", 0.9981, 0.3328, 0.0136], ["Ga", 0.1664, 0.6667, 0.052], ["Ga", 0.3342, 0.9982, 0.051], ["Ga", 0.1694, 0.1656, 0.0541], ["Ga", 0.3362, 0.504, 0.0538], ["Ga", 0.4997, 0.833, 0.0516], ["Ga", 0.5003, 0.3333, 0.052], ["Ga", 0.6635, 0.6661, 0.0531], ["Ga", 0.8297, 0.0004, 0.0526], ["Ga", 0.666, 0.1669, 0.0511], ["Ga", 0.8334, 0.4968, 0.0532], ["Ga", 0.002, 0.8332, 0.0544], ["Ga", 0.9963, 0.3332, 0.0533], ["N", 0.0, 0.5, 0.0656], ["N", 0.1667, 0.8333, 0.0656], ["N", 0.0, 0.0, 0.0656], ["N", 0.1667, 0.3333, 0.0656], ["N", 0.3333, 0.6667, 0.0656], ["N", 0.3333, 0.1667, 0.0656], ["N", 0.5, 0.5, 0.0656], ["N", 0.6667, 0.8333, 0.0656], ["N", 0.5, 0.0, 0.0656], ["N", 0.6667, 0.3333, 0.0656], ["N", 0.8333, 0.6667, 0.0656], ["N", 0.8333, 0.1667, 0.0656], ["Ga", 0.0, 0.5, 0.1053], ["Ga", 0.1667, 0.8333, 0.1053], ["Ga", 0.0, 0.0, 0.1053], ["Ga", 0.1667, 0.3333, 0.1053], ["Ga", 0.3333, 0.6667, 0.1053], ["Ga", 0.3333, 0.1667, 0.1053], ["Ga", 0.5, 0.5, 0.1053], ["Ga", 0.6667, 0.8333, 0.1053], ["Ga", 0.5, 0.0, 0.1053], ["Ga", 0.6667, 0.3333, 0.1053], ["Ga", 0.8333, 0.6667, 0.1053], ["Ga", 0.8333, 0.1667, 0.1053], ["N", 0.1667, 0.6667, 0.1182], ["N", 0.3333, 1.0, 0.1182], ["N", 0.1667, 0.1667, 0.1182], ["N", 0.3333, 0.5, 0.1182], ["N", 0.5, 0.8333, 0.1182], ["N", 0.5, 0.3333, 0.1182], ["N", 0.6667, 0.6667, 0.1182], ["N", 0.8333, 1.0, 0.1182], ["N", 0.6667, 0.1667, 0.1182], ["N", 0.8333, 0.5, 0.1182], ["N", 0.0, 0.8333, 0.1182], ["N", 1.0, 0.3333, 0.1182], ["Ga", 0.1667, 0.6667, 0.1579], ["Ga", 0.3333, 1.0, 0.1579], ["Ga", 0.1667, 0.1667, 0.1579], ["Ga", 0.3333, 0.5, 0.1579], ["Ga", 0.5, 0.8333, 0.1579], ["Ga", 0.5, 0.3333, 0.1579], ["Ga", 0.6667, 0.6667, 0.1579], ["Ga", 0.8333, 1.0, 0.1579], ["Ga", 0.6667, 0.1667, 0.1579], ["Ga", 0.8333, 0.5, 0.1579], ["Ga", 0.0, 0.8333, 0.1579], ["Ga", 1.0, 0.3333, 0.1579], ["N", 0.0, 0.5, 0.1709], ["N", 0.1667, 0.8333, 0.1709], ["N", 0.0, 0.0, 0.1709], ["N", 0.1667, 0.3333, 0.1709], ["N", 0.3333, 0.6667, 0.1709], ["N", 0.3333, 0.1667, 0.1709], ["N", 0.5, 0.5, 0.1709], ["N", 0.6667, 0.8333, 0.1709], ["N", 0.5, 0.0, 0.1709], ["N", 0.6667, 0.3333, 0.1709], ["N", 0.8333, 0.6667, 0.1709], ["N", 0.8333, 0.1667, 0.1709], ["Ga", 0.0, 0.5, 0.2105], ["Ga", 0.1667, 0.8333, 0.2105], ["Ga", 0.0, 0.0, 0.2105], ["Ga", 0.1667, 0.3333, 0.2105], ["Ga", 0.3333, 0.6667, 0.2105], ["Ga", 0.3333, 0.1667, 0.2105], ["Ga", 0.5, 0.5, 0.2105], ["Ga", 0.6667, 0.8333, 0.2105], ["Ga", 0.5, 0.0, 0.2105], ["Ga", 0.6667, 0.3333, 0.2105], ["Ga", 0.8333, 0.6667, 0.2105], ["Ga", 0.8333, 0.1667, 0.2105], ["N", 0.1667, 0.6667, 0.2235], ["N", 0.3333, 1.0, 0.2235], ["N", 0.1667, 0.1667, 0.2235], ["N", 0.3333, 0.5, 0.2235], ["N", 0.5, 0.8333, 0.2235], ["N", 0.5, 0.3333, 0.2235], ["N", 0.6667, 0.6667, 0.2235], ["N", 0.8333, 1.0, 0.2235], ["N", 0.6667, 0.1667, 0.2235], ["N", 0.8333, 0.5, 0.2235], ["N", 0.0, 0.8333, 0.2235], ["N", 1.0, 0.3333, 0.2235], ["H", 0.3333, 1.0, 0.2442], ["H", 0.1667, 0.1667, 0.2442], ["H", 0.3333, 0.5, 0.2442], ["H", 0.5, 0.8333, 0.2442], ["H", 0.6667, 0.6667, 0.2442], ["H", 0.6667, 0.1667, 0.2442], ["H", 0.8333, 0.5, 0.2442], ["H", 0.0, 0.8333, 0.2442], ["H", 1.0, 0.3333, 0.2442], ["O", 0.1704, 0.7571, 0.8494], ["O", 0.5881, 0.6953, 0.7174], ["Sr", 0.234, 0.3691, 0.6251], ["O", 0.9123, 0.9088, 0.9093], ["Sr", 0.6943, 0.2769, 0.695], ["O", 0.7266, 0.9339, 0.8058], ["O", 0.681, 0.3911, 0.9623], ["O", 0.9439, 0.2342, 0.6053], ["O", 0.1314, 0.1465, 0.6569], ["O", 0.8135, 0.428, 0.8414], ["Y", 0.3031, 0.7056, 0.7649], ["Sr", 0.56, 0.0371, 0.6315], ["O", 0.4212, 0.8021, 0.6591], ["O", 0.608, 0.2647, 0.9087], ["Sr", 0.4745, 0.1532, 0.7522], ["Y", 0.2616, 0.9634, 0.8305], ["O", 0.2452, 0.5785, 0.9048], ["Sr", 0.349, 0.2591, 0.6893], ["O", 0.667, 0.9089, 0.6053], ["Sr", 0.7632, 0.7621, 0.7576], ["Y", 0.6791, 0.5934, 0.6929], ["O", 0.14, 0.0242, 0.8542], ["Sr", 0.9279, 0.3546, 0.766], ["O", 0.8865, 0.2454, 0.9016], ["O", 0.0115, 0.9472, 0.6077], ["O", 0.3195, 0.6293, 0.6057], ["Sr", 0.0226, 0.2812, 0.6891], ["O", 0.4936, 0.0381, 0.8381], ["O", 0.7959, 0.7865, 0.6605], ["Sr", 0.0276, 0.4449, 0.8704], ["O", 0.1108, 0.4822, 0.6558], ["Sr", 0.587, 0.6888, 0.8205], ["Sr", 0.6987, 0.4739, 0.8792], ["O", 0.3907, 0.9236, 0.7785], ["Sr", 0.9756, 0.6405, 0.8142], ["Y", 0.139, 0.6685, 0.9352], ["O", 0.9783, 0.9566, 0.7626], ["Y", 0.8875, 0.3672, 0.6323], ["Sr", 0.6649, 0.1371, 0.8745], ["O", 0.5698, 0.3888, 0.715], ["Sr", 0.8294, 0.7113, 0.9385], ["O", 0.3307, 0.1969, 0.6055], ["Sr", 0.8839, 0.0298, 0.6339], ["Y", 0.0961, 0.1532, 0.7436], ["O", 0.2793, 0.2977, 0.9144], ["Sr", 0.5548, 0.6922, 0.631], ["O", 0.9256, 0.5633, 0.9107], ["O", 0.2484, 0.8723, 0.6059], ["O", 0.7832, 0.169, 0.6587], ["Sr", 0.4494, 0.4617, 0.7496], ["Y", 0.3521, 0.7727, 0.8759], ["O", 0.0963, 0.8843, 0.8026], ["O", 0.8055, 0.4996, 0.6597], ["Sr", 0.0149, 0.5981, 0.7009], ["Sr", 0.9848, 0.0327, 0.8094], ["Sr", 0.1139, 0.8485, 0.757], ["O", 0.7377, 0.5963, 0.7931], ["O", 0.5473, 0.9167, 0.8991], ["Sr", 0.2744, 0.3926, 0.8117], ["O", 0.4339, 0.4796, 0.964], ["O", 0.0867, 0.6039, 0.7759], ["O", 0.23, 0.0538, 0.7236], ["Sr", 0.0476, 0.8244, 0.8845], ["O", 0.4283, 0.3009, 0.7842], ["O", 0.088, 0.7929, 0.9632], ["Sr", 0.7696, 0.0054, 0.9299], ["O", 0.9128, 0.3723, 0.7178], ["Y", 0.2178, 0.6958, 0.634], ["O", 0.1352, 0.3211, 0.8518], ["Sr", 0.5573, 0.3746, 0.6298], ["O", 0.4603, 0.4857, 0.6044], ["O", 0.0789, 0.2547, 0.7798], ["O", 0.2957, 0.6488, 0.9624], ["Y", 0.2172, 0.0269, 0.6327], ["Sr", 0.3441, 0.929, 0.6935], ["Y", 0.8191, 0.3478, 0.9345], ["O", 0.5328, 0.4527, 0.8419], ["O", 0.255, 0.7152, 0.7215], ["Sr", 0.3542, 0.5969, 0.6938], ["O", 0.7565, 0.6192, 0.6041], ["Sr", 0.6796, 0.9457, 0.7015], ["O", 0.0003, 0.4819, 0.9615], ["Y", 0.5912, 0.0232, 0.8015], ["Y", 0.9031, 0.7003, 0.6355], ["O", 0.0062, 0.5634, 0.6075], ["Y", 0.6247, 0.387, 0.8099], ["Sr", 0.0751, 0.1439, 0.8868], ["O", 0.4775, 0.4958, 0.6651], ["O", 0.2414, 0.8421, 0.9067], ["O", 0.1132, 0.8107, 0.6593], ["Sr", 0.3722, 0.4633, 0.8767], ["O", 0.4197, 0.6122, 0.7807], ["O", 0.559, 0.0575, 0.7157], ["Sr", 0.4252, 0.0281, 0.9305], ["O", 0.4209, 0.1224, 0.657], ["O", 0.8782, 0.1981, 0.9608], ["Sr", 0.1756, 0.3906, 0.9436], ["O", 0.8826, 0.7059, 0.7176], ["Y", 0.4805, 0.3543, 0.9357], ["Sr", 0.494, 0.6963, 0.9348], ["O", 0.5924, 0.5569, 0.912], ["O", 0.239, 0.3583, 0.718], ["O", 0.4013, 0.6527, 0.8483], ["O", 0.5545, 0.9835, 0.9621], ["O", 0.6908, 0.2875, 0.6064], ["O", 0.9236, 0.067, 0.713], ["Sr", 0.0054, 0.924, 0.693], ["O", 0.3622, 0.162, 0.9613], ["O", 0.6789, 0.2313, 0.7844], ["O", 0.7085, 0.811, 0.9626]]}, "structure_after_r2scan": {"lattice_angstrom": [[9.567, 5.524, 0.0], [-9.567, 5.524, 0.0], [0.0, 0.0, 49.343]], "sites_fractional": [["Ga", 0.001, 0.5114, 0.5708], ["Ga", 0.1766, 0.8343, 0.5709], ["Ga", 0.0011, 0.986, 0.5711], ["Ga", 0.1641, 0.3323, 0.5601], ["Ga", 0.3292, 0.6569, 0.5699], ["Ga", 0.3367, 0.1731, 0.5698], ["Ga", 0.5011, 0.4987, 0.5696], ["Ga", 0.667, 0.8418, 0.5706], ["Ga", 0.5005, 0.9983, 0.5609], ["Ga", 0.6727, 0.3251, 0.5704], ["Ga", 0.8214, 0.6578, 0.5695], ["Ga", 0.85, 0.1704, 0.5712], ["N", 0.1698, 0.6676, 0.5561], ["N", 0.3354, 0.0055, 0.5553], ["N", 0.1635, 0.1618, 0.5561], ["N", 0.3343, 0.4969, 0.554], ["N", 0.4944, 0.8273, 0.5556], ["N", 0.5079, 0.3328, 0.5565], ["N", 0.662, 0.672, 0.5559], ["N", 0.8413, 0.0008, 0.5569], ["N", 0.6759, 0.1607, 0.5557], ["N", 0.8307, 0.4953, 0.556], ["N", 0.0014, 0.822, 0.5567], ["N", 0.0013, 0.343, 0.5552], ["Ga", 0.1666, 0.6667, 0.5168], ["Ga", 0.3311, 0.0003, 0.5156], ["Ga", 0.1657, 0.1633, 0.5158], ["Ga", 0.3357, 0.5019, 0.515], ["Ga", 0.4995, 0.8301, 0.5157], ["Ga", 0.5018, 0.3338, 0.5169], ["Ga", 0.6663, 0.6678, 0.5167], ["Ga", 0.8347, 0.0001, 0.5172], ["Ga", 0.67, 0.1685, 0.5157], ["Ga", 0.8331, 0.4998, 0.5167], ["Ga", 0.9998, 0.8308, 0.5171], ["Ga", 0.9977, 0.3352, 0.5155], ["N", 0.0, 0.5, 0.503], ["N", 0.1667, 0.8333, 0.503], ["N", 0.0, 0.0, 0.503], ["N", 0.1667, 0.3333, 0.503], ["N", 0.3333, 0.6667, 0.503], ["N", 0.3333, 0.1667, 0.503], ["N", 0.5, 0.5, 0.503], ["N", 0.6667, 0.8333, 0.503], ["N", 0.5, 0.0, 0.503], ["N", 0.6667, 0.3333, 0.503], ["N", 0.8333, 0.6667, 0.503], ["N", 0.8333, 0.1667, 0.503], ["Ga", 0.0, 0.5, 0.4634], ["Ga", 0.1667, 0.8333, 0.4634], ["Ga", 0.0, 0.0, 0.4634], ["Ga", 0.1667, 0.3333, 0.4634], ["Ga", 0.3333, 0.6667, 0.4634], ["Ga", 0.3333, 0.1667, 0.4634], ["Ga", 0.5, 0.5, 0.4634], ["Ga", 0.6667, 0.8333, 0.4634], ["Ga", 0.5, 0.0, 0.4634], ["Ga", 0.6667, 0.3333, 0.4634], ["Ga", 0.8333, 0.6667, 0.4634], ["Ga", 0.8333, 0.1667, 0.4634], ["N", 0.1667, 0.6667, 0.4504], ["N", 0.3333, 1.0, 0.4504], ["N", 0.1667, 0.1667, 0.4504], ["N", 0.3333, 0.5, 0.4504], ["N", 0.5, 0.8333, 0.4504], ["N", 0.5, 0.3333, 0.4504], ["N", 0.6667, 0.6667, 0.4504], ["N", 0.8333, 1.0, 0.4504], ["N", 0.6667, 0.1667, 0.4504], ["N", 0.8333, 0.5, 0.4504], ["N", 0.0, 0.8333, 0.4504], ["N", 1.0, 0.3333, 0.4504], ["Ga", 0.1667, 0.6667, 0.4107], ["Ga", 0.3333, 1.0, 0.4107], ["Ga", 0.1667, 0.1667, 0.4107], ["Ga", 0.3333, 0.5, 0.4107], ["Ga", 0.5, 0.8333, 0.4107], ["Ga", 0.5, 0.3333, 0.4107], ["Ga", 0.6667, 0.6667, 0.4107], ["Ga", 0.8333, 1.0, 0.4107], ["Ga", 0.6667, 0.1667, 0.4107], ["Ga", 0.8333, 0.5, 0.4107], ["Ga", 0.0, 0.8333, 0.4107], ["Ga", 1.0, 0.3333, 0.4107], ["N", 0.0, 0.5, 0.3977], ["N", 0.1667, 0.8333, 0.3977], ["N", 0.0, 0.0, 0.3977], ["N", 0.1667, 0.3333, 0.3977], ["N", 0.3333, 0.6667, 0.3977], ["N", 0.3333, 0.1667, 0.3977], ["N", 0.5, 0.5, 0.3977], ["N", 0.6667, 0.8333, 0.3977], ["N", 0.5, 0.0, 0.3977], ["N", 0.6667, 0.3333, 0.3977], ["N", 0.8333, 0.6667, 0.3977], ["N", 0.8333, 0.1667, 0.3977], ["Ga", 0.0, 0.5, 0.3581], ["Ga", 0.1667, 0.8333, 0.3581], ["Ga", 0.0, 0.0, 0.3581], ["Ga", 0.1667, 0.3333, 0.3581], ["Ga", 0.3333, 0.6667, 0.3581], ["Ga", 0.3333, 0.1667, 0.3581], ["Ga", 0.5, 0.5, 0.3581], ["Ga", 0.6667, 0.8333, 0.3581], ["Ga", 0.5, 0.0, 0.3581], ["Ga", 0.6667, 0.3333, 0.3581], ["Ga", 0.8333, 0.6667, 0.3581], ["Ga", 0.8333, 0.1667, 0.3581], ["N", 0.1667, 0.6667, 0.3451], ["N", 0.3333, 1.0, 0.3451], ["N", 0.1667, 0.1667, 0.3451], ["N", 0.3333, 0.5, 0.3451], ["N", 0.5, 0.8333, 0.3451], ["N", 0.5, 0.3333, 0.3451], ["N", 0.6667, 0.6667, 0.3451], ["N", 0.8333, 1.0, 0.3451], ["N", 0.6667, 0.1667, 0.3451], ["N", 0.8333, 0.5, 0.3451], ["N", 0.0, 0.8333, 0.3451], ["N", 1.0, 0.3333, 0.3451], ["H", 0.3333, 1.0, 0.3244], ["H", 0.1667, 0.1667, 0.3244], ["H", 0.3333, 0.5, 0.3244], ["H", 0.5, 0.8333, 0.3244], ["H", 0.6667, 0.6667, 0.3244], ["H", 0.6667, 0.1667, 0.3244], ["H", 0.8333, 0.5, 0.3244], ["H", 0.0, 0.8333, 0.3244], ["H", 1.0, 0.3333, 0.3244], ["Ga", 0.003, 0.5033, 0.9976], ["Ga", 0.1592, 0.8309, 0.9974], ["Ga", 0.9946, 0.0004, 0.006], ["Ga", 0.166, 0.3345, 0.009], ["Ga", 0.3276, 0.6693, 0.9985], ["Ga", 0.3413, 0.1645, 0.997], ["Ga", 0.4897, 0.4965, 0.9987], ["Ga", 0.6676, 0.8326, 0.997], ["Ga", 0.5058, 0.9967, 0.9966], ["Ga", 0.664, 0.3405, 0.9978], ["Ga", 0.8303, 0.6638, 0.0068], ["Ga", 0.832, 0.173, 0.9964], ["N", 0.1624, 0.6686, 0.013], ["N", 0.3322, 0.9942, 0.0111], ["N", 0.1685, 0.165, 0.012], ["N", 0.3298, 0.504, 0.0144], ["N", 0.5013, 0.8285, 0.0123], ["N", 0.4969, 0.3348, 0.0129], ["N", 0.6615, 0.6625, 0.0127], ["N", 0.8298, 0.0043, 0.0123], ["N", 0.6669, 0.1727, 0.0113], ["N", 0.8366, 0.5003, 0.0132], ["N", 0.9959, 0.8353, 0.0143], ["N", 0.9983, 0.3349, 0.0133], ["Ga", 0.1663, 0.6669, 0.0518], ["Ga", 0.3341, 0.9984, 0.0508], ["Ga", 0.1693, 0.1658, 0.0536], ["Ga", 0.3359, 0.504, 0.0535], ["Ga", 0.4998, 0.833, 0.0514], ["Ga", 0.5003, 0.3337, 0.0518], ["Ga", 0.6639, 0.6664, 0.0526], ["Ga", 0.8299, 0.0007, 0.0523], ["Ga", 0.6655, 0.1671, 0.0509], ["Ga", 0.8336, 0.4975, 0.0528], ["Ga", 0.0015, 0.8332, 0.054], ["Ga", 0.9964, 0.3336, 0.0529], ["N", 0.0, 0.5, 0.0656], ["N", 0.1667, 0.8333, 0.0656], ["N", 0.0, 0.0, 0.0656], ["N", 0.1667, 0.3333, 0.0656], ["N", 0.3333, 0.6667, 0.0656], ["N", 0.3333, 0.1667, 0.0656], ["N", 0.5, 0.5, 0.0656], ["N", 0.6667, 0.8333, 0.0656], ["N", 0.5, 0.0, 0.0656], ["N", 0.6667, 0.3333, 0.0656], ["N", 0.8333, 0.6667, 0.0656], ["N", 0.8333, 0.1667, 0.0656], ["Ga", 0.0, 0.5, 0.1053], ["Ga", 0.1667, 0.8333, 0.1053], ["Ga", 0.0, 0.0, 0.1053], ["Ga", 0.1667, 0.3333, 0.1053], ["Ga", 0.3333, 0.6667, 0.1053], ["Ga", 0.3333, 0.1667, 0.1053], ["Ga", 0.5, 0.5, 0.1053], ["Ga", 0.6667, 0.8333, 0.1053], ["Ga", 0.5, 0.0, 0.1053], ["Ga", 0.6667, 0.3333, 0.1053], ["Ga", 0.8333, 0.6667, 0.1053], ["Ga", 0.8333, 0.1667, 0.1053], ["N", 0.1667, 0.6667, 0.1182], ["N", 0.3333, 1.0, 0.1182], ["N", 0.1667, 0.1667, 0.1182], ["N", 0.3333, 0.5, 0.1182], ["N", 0.5, 0.8333, 0.1182], ["N", 0.5, 0.3333, 0.1182], ["N", 0.6667, 0.6667, 0.1182], ["N", 0.8333, 1.0, 0.1182], ["N", 0.6667, 0.1667, 0.1182], ["N", 0.8333, 0.5, 0.1182], ["N", 0.0, 0.8333, 0.1182], ["N", 1.0, 0.3333, 0.1182], ["Ga", 0.1667, 0.6667, 0.1579], ["Ga", 0.3333, 1.0, 0.1579], ["Ga", 0.1667, 0.1667, 0.1579], ["Ga", 0.3333, 0.5, 0.1579], ["Ga", 0.5, 0.8333, 0.1579], ["Ga", 0.5, 0.3333, 0.1579], ["Ga", 0.6667, 0.6667, 0.1579], ["Ga", 0.8333, 1.0, 0.1579], ["Ga", 0.6667, 0.1667, 0.1579], ["Ga", 0.8333, 0.5, 0.1579], ["Ga", 0.0, 0.8333, 0.1579], ["Ga", 1.0, 0.3333, 0.1579], ["N", 0.0, 0.5, 0.1709], ["N", 0.1667, 0.8333, 0.1709], ["N", 0.0, 0.0, 0.1709], ["N", 0.1667, 0.3333, 0.1709], ["N", 0.3333, 0.6667, 0.1709], ["N", 0.3333, 0.1667, 0.1709], ["N", 0.5, 0.5, 0.1709], ["N", 0.6667, 0.8333, 0.1709], ["N", 0.5, 0.0, 0.1709], ["N", 0.6667, 0.3333, 0.1709], ["N", 0.8333, 0.6667, 0.1709], ["N", 0.8333, 0.1667, 0.1709], ["Ga", 0.0, 0.5, 0.2105], ["Ga", 0.1667, 0.8333, 0.2105], ["Ga", 0.0, 0.0, 0.2105], ["Ga", 0.1667, 0.3333, 0.2105], ["Ga", 0.3333, 0.6667, 0.2105], ["Ga", 0.3333, 0.1667, 0.2105], ["Ga", 0.5, 0.5, 0.2105], ["Ga", 0.6667, 0.8333, 0.2105], ["Ga", 0.5, 0.0, 0.2105], ["Ga", 0.6667, 0.3333, 0.2105], ["Ga", 0.8333, 0.6667, 0.2105], ["Ga", 0.8333, 0.1667, 0.2105], ["N", 0.1667, 0.6667, 0.2235], ["N", 0.3333, 1.0, 0.2235], ["N", 0.1667, 0.1667, 0.2235], ["N", 0.3333, 0.5, 0.2235], ["N", 0.5, 0.8333, 0.2235], ["N", 0.5, 0.3333, 0.2235], ["N", 0.6667, 0.6667, 0.2235], ["N", 0.8333, 1.0, 0.2235], ["N", 0.6667, 0.1667, 0.2235], ["N", 0.8333, 0.5, 0.2235], ["N", 0.0, 0.8333, 0.2235], ["N", 1.0, 0.3333, 0.2235], ["H", 0.3333, 1.0, 0.2442], ["H", 0.1667, 0.1667, 0.2442], ["H", 0.3333, 0.5, 0.2442], ["H", 0.5, 0.8333, 0.2442], ["H", 0.6667, 0.6667, 0.2442], ["H", 0.6667, 0.1667, 0.2442], ["H", 0.8333, 0.5, 0.2442], ["H", 0.0, 0.8333, 0.2442], ["H", 1.0, 0.3333, 0.2442], ["O", 0.1408, 0.723, 0.8489], ["O", 0.5672, 0.6611, 0.7179], ["Sr", 0.2285, 0.3504, 0.6275], ["O", 0.9156, 0.918, 0.9069], ["Sr", 0.6651, 0.2364, 0.6953], ["O", 0.6829, 0.8599, 0.7977], ["O", 0.6798, 0.3982, 0.9627], ["O", 0.9318, 0.2162, 0.6056], ["O", 0.1166, 0.122, 0.6575], ["O", 0.7649, 0.3764, 0.8425], ["Y", 0.2562, 0.6384, 0.7672], ["Sr", 0.5394, 0.0084, 0.6323], ["O", 0.4028, 0.7734, 0.66], ["O", 0.6052, 0.2748, 0.9091], ["Sr", 0.4365, 0.0797, 0.7554], ["Y", 0.2258, 0.914, 0.8247], ["O", 0.2432, 0.5857, 0.9051], ["Sr", 0.3277, 0.2239, 0.6905], ["O", 0.6547, 0.8889, 0.6059], ["Sr", 0.7283, 0.72, 0.7579], ["Y", 0.6579, 0.56, 0.6931], ["O", 0.1222, 0.0107, 0.846], ["Sr", 0.8821, 0.2854, 0.7663], ["O", 0.8775, 0.2529, 0.9018], ["O", 0.0072, 0.9427, 0.607], ["O", 0.31, 0.6146, 0.6059], ["Sr", 0.0043, 0.2483, 0.6897], ["O", 0.4503, 0.9837, 0.8422], ["O", 0.7757, 0.7558, 0.6611], ["Sr", 0.0325, 0.4561, 0.8721], ["O", 0.0909, 0.4583, 0.6569], ["Sr", 0.5449, 0.6264, 0.8168], ["Sr", 0.683, 0.4712, 0.8782], ["O", 0.3448, 0.8575, 0.7841], ["Sr", 0.9342, 0.5779, 0.8137], ["Y", 0.1392, 0.6777, 0.9342], ["O", 0.9501, 0.9057, 0.7592], ["Y", 0.8722, 0.3432, 0.6327], ["Sr", 0.6598, 0.1503, 0.8733], ["O", 0.5501, 0.358, 0.7141], ["Sr", 0.8271, 0.7198, 0.9364], ["O", 0.3214, 0.1789, 0.6063], ["Sr", 0.8706, 0.0087, 0.6341], ["Y", 0.0754, 0.1101, 0.744], ["O", 0.2824, 0.3067, 0.9136], ["Sr", 0.5404, 0.6722, 0.6322], ["O", 0.9238, 0.5721, 0.91], ["O", 0.2432, 0.8571, 0.6063], ["O", 0.7656, 0.1442, 0.6583], ["Sr", 0.4342, 0.4076, 0.7525], ["Y", 0.3622, 0.7985, 0.8741], ["O", 0.0411, 0.8112, 0.8009], ["O", 0.7846, 0.4693, 0.6599], ["Sr", 0.9875, 0.5514, 0.7008], ["Sr", 0.9389, 0.9629, 0.8062], ["Sr", 0.0687, 0.7828, 0.7546], ["O", 0.68, 0.5217, 0.7898], ["O", 0.546, 0.931, 0.9006], ["Sr", 0.2336, 0.3056, 0.8131], ["O", 0.4344, 0.4884, 0.9639], ["O", 0.0404, 0.5362, 0.776], ["O", 0.2075, 0.0097, 0.7238], ["Sr", 0.0396, 0.8195, 0.8819], ["O", 0.3842, 0.2258, 0.7859], ["O", 0.0889, 0.7993, 0.9633], ["Sr", 0.7739, 0.0178, 0.9277], ["O", 0.882, 0.3259, 0.7182], ["Y", 0.2016, 0.6721, 0.6344], ["O", 0.1439, 0.3365, 0.8548], ["Sr", 0.5412, 0.3499, 0.6306], ["O", 0.4525, 0.4694, 0.6046], ["O", 0.0359, 0.1884, 0.7811], ["O", 0.2942, 0.6548, 0.9623], ["Y", 0.2021, 0.0048, 0.633], ["Sr", 0.319, 0.8909, 0.6942], ["Y", 0.8167, 0.3567, 0.9341], ["O", 0.4974, 0.4111, 0.8418], ["O", 0.2228, 0.6752, 0.7238], ["Sr", 0.3344, 0.562, 0.6963], ["O", 0.7513, 0.6093, 0.6038], ["Sr", 0.6612, 0.9111, 0.7026], ["O", 0.0014, 0.4889, 0.9608], ["Y", 0.5467, 0.9473, 0.8063], ["Y", 0.885, 0.6697, 0.6369], ["O", 0.9948, 0.5446, 0.6082], ["Y", 0.5826, 0.3242, 0.8117], ["Sr", 0.09, 0.1443, 0.8841], ["O", 0.4483, 0.4629, 0.6649], ["O", 0.2355, 0.851, 0.9053], ["O", 0.0967, 0.7859, 0.6586], ["Sr", 0.3714, 0.4822, 0.8769], ["O", 0.3611, 0.5326, 0.7822], ["O", 0.5343, 0.0169, 0.7168], ["Sr", 0.4232, 0.0352, 0.9299], ["O", 0.4041, 0.0944, 0.6579], ["O", 0.8687, 0.2023, 0.9607], ["Sr", 0.1764, 0.3997, 0.9423], ["O", 0.86, 0.6641, 0.7168], ["Y", 0.4802, 0.3629, 0.9355], ["Sr", 0.4935, 0.7121, 0.9346], ["O", 0.5928, 0.5654, 0.9118], ["O", 0.2183, 0.319, 0.7198], ["O", 0.4398, 0.693, 0.8499], ["O", 0.5425, 0.9796, 0.962], ["O", 0.6797, 0.2733, 0.6062], ["O", 0.906, 0.0355, 0.7127], ["Sr", 0.9831, 0.8875, 0.6937], ["O", 0.3618, 0.17, 0.9613], ["O", 0.6323, 0.1552, 0.7891], ["O", 0.7126, 0.8213, 0.9622]]}, "definitions": "The barrier for holes is the channel's valence edge less the insulator's, and that for electrons is the insulator's conduction edge less the channel's. By our own rule, the glass's valence edge passes over one filled level for every 20 anions, which in oxides usually puts it 0.2 to 0.7 eV under the highest, and with nitrogen can put it further. Its conduction edge passes over up to as many empty levels that are spread over fewer than ten atoms.", "run_times": ["r²SCAN and HSE06 on the channel's crystal (4 atoms): 11 s on 16 vCPUs (Intel Xeon).", "melt, quench and vibrations of the glass with PET-MAD, 6 runs (101 atoms): 1,297 to 1,345 s each on 4 vCPUs (AMD EPYC).", "r²SCAN relaxation of the glass in the DFT code, 6 runs (101 atoms): 209 to 614 s each on 16 vCPUs (AMD EPYC, Intel Xeon).", "levels of the glass in the DFT code, once with HSE06 and twice with dielectric-dependent PBE0, 6 runs (101 atoms): 263 to 509 s each on 16 vCPUs (AMD EPYC, Intel Xeon).", "melt and quench of the insulator on the channel with PET-MAD, 10 runs (278 atoms): 696 to 3,234 s each on 16 vCPUs (AMD EPYC, Intel Xeon).", "r²SCAN relaxation of the stack in the DFT code, 10 runs (368 atoms): 458 to 1,152 s each on 16 vCPUs (Intel Xeon)."]}